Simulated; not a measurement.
{"formula": "Ca2Rh2Sn", "space_group": "Immm", "property": "Mössbauer parameters", "of": {"nucleus": "119Sn"}, "method": {"name": "r²SCAN", "program": "dft", "known_error": "In our tests its isomer shifts missed 27 measured ones by 0.12 mm/s on average, and its splittings were typically a quarter off, and too large for tin(II)."}, "notes": ["The parameters are for atoms at rest. Velocities are for the γ ray of 23.87 keV. The splitting has the sign of eQVzz, for the excited level's tabulated quadrupole moment Q of −132 mb (Stone, IAEA, INDC(NDS)-0833, 2021).", "The isomer shift is against CaSnO₃ or SnO₂, from the density at the nucleus by a straight line that is fitted to the measured shifts of 27 sites. How well it ranks similar crystals hasn't been tested.", "Spin–orbit coupling is left out, which can move the gradients at and beside Sn. In our tests it moved some heavy elements' by next to nothing, and Bi's in Bi₂Se₃ by over half."], "caution": "The crystal's structure or ground state is in some doubt; see the notes after the results.", "values": {"sites": {"Sn": {"isomer_shift_mm_per_s": 1.8, "quadrupole_splitting_mm_per_s": -1.81, "Vzz_1e21_V_per_m2": 21.2, "asymmetry": 0.42, "Vzz_axis": "along c"}}}, "structure": {"cell": {"a": 4.218, "b": 5.846, "c": 8.925}, "sites": [["Ca", "4i", 0, 0, 0.2985], ["Rh", "4g", 0, 0.2706, 0], ["Sn", "2b", 0, 0.5, 0.5]], "relaxed_in": "r²SCAN", "starting_structure": "a calculated one from the Alexandria database"}, "ground_state": {"method": "r²SCAN", "program": "dft", "energy_above_hull_meV_per_atom": 37, "magnetic_order": "none"}, "notes_on_the_results": {"notes": ["By Löwdin's projections, Sn's valence shell holds 1.40 s and 2.85 p electrons, of which the p orbital along the axis of Vzz holds 0.92 electrons, and the two across it 0.97 each on average. These counts move charge from anions to cations, so they compare only between sites with like neighbours, and to about 0.03 electron. In our tests an imbalance of under 0.2 electron followed the gradient poorly. In a few test crystals an s electron was worth about +3.6 mm/s of shift, and a p electron −0.4.", "The remaining notes are on the crystal's structure and ground state.", "Another structure of this formula, one from OQMD in space group C2/c, lies 34 meV per atom below the crystal."]}, "run_times": {"this_property": ["r²SCAN single point with electric field gradients (5 atoms, 3,645 k-points): 14 s on 16 vCPUs (AMD EPYC).", "r²SCAN single point with electric field gradients (5 atoms, 1,728 k-points): 26 s on 4 vCPUs (AMD EPYC).", "r²SCAN single point (5 atoms, 864 k-points): 24 s on 4 vCPUs (AMD EPYC).", "Together these used 7.1 vCPU-minutes."]}}